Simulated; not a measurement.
{"material": "amorphous Fe₇₁B₂₂C₇", "nominal_atomic_percent": {"B": 22.0, "C": 7.0, "Fe": 71.0}, "how_its_cells_were_made": "The learned potential PET-OMat-S 1.0 cooled 4 melts of about 100 atoms (starting temperature 2400 to 2500 K) at 66 to 69 K/ps, with its pressure corrected to DFT's, to 45% of their starting temperature, and then to 300 K in a few ps. VASP, in r²SCAN at one k-point, with collinear spin from a ferromagnetic start, then relaxed each glass's atoms and volume at 0 K. So fast a quench leaves more disorder than a real glass has, and the composition may really crystallise or unmix.", "cell": "Number 1 of 4. One cell's values scatter about the glass's.", "atoms_in_the_cell": {"B": 22, "C": 7, "Fe": 71}, "structure": {"method": "A learned potential's quench, relaxed in r²SCAN by VASP.", "cubic_cell_side_angstrom": 9.983, "positions_angstrom": {"B": [[2.24, 6.55, 1.39], [9.53, 4.19, 8.96], [5.83, 2.16, 8.72], [4.39, 5.67, 9.09], [0.88, 3.92, 7.86], [6.81, 3.87, 6.25], [2.04, 0.89, 8.03], [2.96, 1.39, 5.01], [3.78, 6.29, 2.37], [3.17, 8.5, 6.55], [8.1, 5.19, 2.9], [8.15, 3.46, 3.09], [8.99, 7.76, 3.41], [0.69, 7.52, 3.81], [0.05, 7.41, 9.11], [1.65, 8.88, 4.23], [9.78, 8.8, 6.65], [0.39, 5.89, 4.31], [1.6, 3.98, 1.9], [2.86, 6.6, 9.12], [7.95, 0.59, 4.76], [9.73, 0.54, 0.29]], "C": [[5.83, 8.12, 4.83], [5.91, 0.19, 2.4], [5.12, 2.87, 1.83], [4.77, 8.83, 9.75], [9.15, 0.34, 1.72], [6.81, 9.25, 7.54], [7.36, 7.44, 9.87]], "Fe": [[9.85, 5.8, 7.55], [9.71, 9.38, 4.65], [0.7, 2.07, 1.7], [2.01, 0.67, 3.25], [5.8, 1.43, 0.76], [6.12, 6.14, 6.08], [2.71, 8.03, 2.7], [4.33, 4.2, 2.94], [2.14, 7.04, 5.29], [3.79, 9.75, 1.25], [9.38, 4.04, 1.11], [1.64, 9.86, 6.21], [5.85, 7.63, 8.6], [2.78, 4.76, 8.06], [1.07, 5.69, 9.74], [8.15, 1.86, 1.06], [4.14, 7.29, 0.59], [6.3, 5.69, 9.81], [2.48, 2.67, 6.76], [1.12, 4.6, 5.77], [4.45, 6.65, 4.36], [4.93, 3.65, 9.93], [9.29, 7.11, 5.59], [7.8, 9.47, 2.85], [3.94, 0.7, 6.71], [8.64, 5.95, 9.79], [5.33, 8.36, 2.88], [9.19, 1.52, 3.41], [7.84, 2.6, 5.05], [3.23, 4.97, 0.81], [3.61, 9.29, 4.66], [3.16, 2.41, 1.46], [3.61, 4.75, 5.53], [5.77, 6.03, 2.18], [0.12, 4.04, 3.46], [6.54, 1.45, 6.81], [5.91, 0.21, 4.57], [3.21, 9.04, 8.58], [1.75, 3.3, 9.73], [3.7, 1.83, 8.94], [7.5, 3.34, 9.19], [8.33, 7.98, 8.0], [7.21, 6.94, 4.07], [7.55, 5.23, 7.7], [5.49, 0.14, 8.62], [3.93, 6.65, 7.16], [9.09, 0.83, 6.66], [1.52, 7.5, 7.65], [6.58, 2.05, 3.07], [4.33, 1.34, 3.18], [0.47, 9.11, 2.33], [7.52, 8.82, 5.77], [2.18, 5.51, 3.36], [0.19, 6.37, 2.01], [9.0, 3.3, 7.01], [0.67, 2.04, 5.2], [1.88, 0.67, 0.14], [6.31, 4.54, 4.21], [5.18, 4.03, 7.58], [6.78, 3.97, 1.56], [0.4, 9.56, 8.49], [9.88, 2.05, 8.88], [2.45, 3.1, 3.96], [8.92, 8.6, 0.41], [4.94, 2.65, 5.29], [7.81, 0.61, 8.89], [5.21, 8.65, 6.51], [7.82, 6.98, 1.8], [6.4, 8.94, 0.8], [1.59, 8.13, 0.28], [8.52, 4.93, 5.19]]}}, "density": {"method": "The volume that VASP's r²SCAN gave after the learned potential's quench.", "known_error": "Against 31 measured amorphous metals it was 3% high on average, and its root-mean-square error in a change was 9%.", "g_per_cm3": 7.16}}